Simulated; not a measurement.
{"material": "amorphous Ti₀.₈Ta₀.₂O₂.₁ on Si", "family": "amorphous insulators on silicon, germanium and other cubic channels", "design": {"channel": "Si", "host": "Ti", "guest": "Ta", "share": 0.2, "nitrogen": 0}, "what": "one cell of amorphous Ti₀.₈Ta₀.₂O₂.₁", "formula": "Ta6Ti24O63", "method": "Quenched from the melt with the learned potential PET-MAD, which also gave the vibrations, and relaxed with its cell in r²SCAN (our DFT code). The gap with vibrations is from one snapshot, so its difference from the gap at rest is noisy. A gap is at Γ. It passes over one filled level for every 20 anions, and up to as many empty ones that are spread over fewer than ten atoms. The number of empty levels that are passed over is 0 in r²SCAN, 0 in HSE06, and in dielectric-dependent PBE0 0 at rest and 3 in the snapshot. So those four gaps may not all end on the same level. With no empty level passed over in each, and the same filled ones, the gaps would be 3.51, 4.72, 5.22 and 4.60 eV. Our DFT code is version 0.2.0, and VASP is version 6.6.1, in our patched build r10. PET-MAD gives forces in two ways, as the gradient of its energy and by a quicker direct prediction, which needn't agree with it. This cell was quenched with the gradient, and the glasses in the method's own check against measurements with the direct forces. The optical permittivity is from r²SCAN in VASP.", "check_against_measurements": {"summary": "This method failed its check, against internal photoemission from one group on 12 channels and photoemission from seven groups on silicon. Between channels, a change in the insulator's conduction edge over the channel's valence edge was 0.68 eV off (root mean square), where 0.5 was allowed and predicting no change gives 0.70. A change of insulator was 0.69 eV off for electrons, against 0.64, and 0.87 for holes, against 0.92. Without silica, both were about twice as far off as predicting no change. Against internal photoemission, the conduction edges of insulators other than silica lay 0.5 eV too low on silicon, on average, and 0.5 eV too high on germanium. Barriers for holes were 0.7 eV too high on average, and Al₂O₃'s and HfO₂'s on silicon 0.9 to 2.3 eV too high. Nine of the alloy channels weren't compared, SiGe among them. The channel's gap, which the barrier for electrons subtracts, is unchecked, as are the density, the permittivity and the bonds.", "properties": {}}, "caveats": ["By our own rule, a cell is partly crystallised if its cations' strongest Bragg peak is over half a perfect crystal's. Glassy ones have 0.15 to 0.4 of it, and some lie between.", "The hybrid's gaps of these glasses can miss those of real films by about 2 eV either way. Silica's is 9.9 eV against a measured 8.9 (Afanas'ev and Stesmans, 2000)."], "quench_ps": 14.1, "partly_crystallised": false, "density_g_cm3": 4.251, "optical_permittivity_zz": 4.487, "gap_ev": {"r2scan": 3.514, "hse06": 4.715, "dielectric_dependent_pbe0": 5.221, "dielectric_dependent_pbe0_with_vibrations": 4.944}, "cations": {"Ta": {"anions_around": 6.167, "median_bond_angstrom": 1.959}, "Ti": {"anions_around": 5.208, "median_bond_angstrom": 1.922}}, "largest_force_left_ev_angstrom": 0.057, "structure_from_learned_potential": {"lattice_angstrom": [[10.857, 0.0, 0.0], [0.0, 10.857, 0.0], [0.0, 0.0, 10.857]], "sites_fractional": [["Ti", 0.401, 0.8088, 0.5004], ["Ti", 0.5517, 0.1641, 0.7888], ["O", 0.45, 0.7563, 0.3511], ["Ta", 0.6141, 0.3403, 0.4879], ["O", 0.2357, 0.1953, 0.6127], ["O", 0.7752, 0.9459, 0.7068], ["O", 0.2881, 0.3585, 0.003], ["Ti", 0.4259, 0.8943, 0.8146], ["O", 0.5963, 0.539, 0.7732], ["O", 0.7325, 0.2056, 0.4728], ["O", 0.8314, 0.065, 0.272], ["O", 0.7137, 0.7316, 0.7009], ["Ti", 0.4377, 0.5844, 0.7791], ["O", 0.3448, 0.4716, 0.677], ["O", 0.9387, 0.126, 0.6245], ["O", 0.6059, 0.6366, 0.1767], ["O", 0.2758, 0.6873, 0.5323], ["O", 0.2139, 0.1281, 0.9888], ["O", 0.86, 0.9219, 0.4998], ["O", 0.7312, 0.1753, 0.0635], ["Ta", 0.9045, 0.9173, 0.3348], ["O", 0.8221, 0.7295, 0.9198], ["Ti", 0.3443, 0.4965, 0.0756], ["O", 0.73, 0.1748, 0.7969], ["Ti", 0.7521, 0.2953, 0.9557], ["O", 0.3423, 0.909, 0.9739], ["Ti", 0.1821, 0.9752, 0.9033], ["O", 0.0994, 0.3334, 0.1579], ["O", 0.213, 0.5937, 0.1159], ["O", 0.2039, 0.4139, 0.4841], ["Ta", 0.8913, 0.262, 0.5237], ["Ti", 0.4197, 0.3064, 0.2787], ["Ti", 0.0662, 0.5224, 0.1294], ["Ti", 0.6708, 0.4822, 0.1926], ["O", 0.792, 0.4095, 0.55], ["O", 0.0012, 0.2711, 0.3962], ["Ti", 0.7272, 0.8243, 0.5435], ["O", 0.4377, 0.2958, 0.4571], ["O", 0.5623, 0.8495, 0.5429], ["Ti", 0.4402, 0.2656, 0.9967], ["Ti", 0.3677, 0.3015, 0.6405], ["Ti", 0.0959, 0.1925, 0.7007], ["O", 0.9915, 0.1285, 0.0787], ["O", 0.417, 0.7444, 0.7264], ["O", 0.4899, 0.4024, 0.1156], ["Ti", 0.8596, 0.0645, 0.7851], ["O", 0.5087, 0.0165, 0.7288], ["O", 0.5947, 0.362, 0.3107], ["O", 0.067, 0.9809, 0.3485], ["O", 0.7884, 0.6577, 0.5105], ["O", 0.0472, 0.5016, 0.3026], ["Ti", 0.0072, 0.439, 0.8041], ["Ti", 0.228, 0.0315, 0.3472], ["O", 0.2958, 0.9797, 0.2091], ["O", 0.1368, 0.2991, 0.8234], ["O", 0.0042, 0.3401, 0.6475], ["O", 0.794, 0.5134, 0.298], ["O", 0.0228, 0.5879, 0.5233], ["O", 0.9197, 0.2721, 0.9026], ["Ta", 0.09, 0.2545, 0.9996], ["O", 0.8294, 0.9737, 0.9308], ["Ti", 0.5843, 0.7844, 0.2554], ["Ti", 0.9404, 0.7881, 0.0198], ["O", 0.0467, 0.0672, 0.8147], ["O", 0.0453, 0.4481, 0.9708], ["O", 0.5911, 0.5037, 0.5424], ["O", 0.9542, 0.744, 0.3316], ["O", 0.1182, 0.5516, 0.7472], ["O", 0.488, 0.102, 0.9539], ["O", 0.9646, 0.6477, 0.1024], ["O", 0.8807, 0.885, 0.1467], ["O", 0.0802, 0.8522, 0.954], ["Ti", 0.4201, 0.006, 0.0948], ["Ta", 0.1787, 0.5556, 0.5813], ["Ta", 0.7276, 0.5585, 0.6555], ["O", 0.5495, 0.2678, 0.6425], ["O", 0.2489, 0.2039, 0.3324], ["O", 0.3068, 0.4233, 0.2586], ["O", 0.2658, 0.9495, 0.765], ["O", 0.3182, 0.9484, 0.4646], ["O", 0.7532, 0.4291, 0.0574], ["O", 0.5816, 0.3117, 0.9108], ["Ti", 0.7259, 0.8399, 0.843], ["Ti", 0.917, 0.5985, 0.386], ["O", 0.3908, 0.2483, 0.7978], ["Ti", 0.1482, 0.3491, 0.3327], ["O", 0.8519, 0.5012, 0.7659], ["Ti", 0.8466, 0.0585, 0.1044], ["O", 0.5434, 0.9172, 0.1572], ["O", 0.4289, 0.1821, 0.1575], ["O", 0.3989, 0.579, 0.938], ["O", 0.715, 0.8286, 0.3495], ["O", 0.5743, 0.8453, 0.8979]]}, "structure_after_r2scan": {"lattice_angstrom": [[10.417, -0.379, -0.053], [-0.379, 10.795, -0.201], [-0.053, -0.201, 11.282]], "sites_fractional": [["Ti", 0.4017, 0.8196, 0.4796], ["Ti", 0.5361, 0.1635, 0.7842], ["O", 0.4387, 0.7578, 0.3374], ["Ta", 0.6198, 0.3317, 0.4857], ["O", 0.2215, 0.1968, 0.5924], ["O", 0.7817, 0.9468, 0.718], ["O", 0.2904, 0.3579, 0.019], ["Ti", 0.4187, 0.8922, 0.8219], ["O", 0.5991, 0.5291, 0.7671], ["O", 0.7383, 0.2011, 0.4778], ["O", 0.8209, 0.066, 0.2646], ["O", 0.7247, 0.7286, 0.7208], ["Ti", 0.4379, 0.5734, 0.7883], ["O", 0.3439, 0.4647, 0.6724], ["O", 0.9333, 0.1435, 0.6386], ["O", 0.5514, 0.6014, 0.1649], ["O", 0.2876, 0.6955, 0.5375], ["O", 0.2274, 0.138, 0.979], ["O", 0.8331, 0.9317, 0.4874], ["O", 0.7304, 0.1755, 0.0646], ["Ta", 0.8815, 0.919, 0.3278], ["O", 0.7956, 0.7317, 0.9532], ["Ti", 0.3843, 0.507, 0.0912], ["O", 0.7225, 0.1821, 0.8032], ["Ti", 0.7463, 0.2914, 0.9607], ["O", 0.3165, 0.8936, 0.9693], ["Ti", 0.1738, 0.9764, 0.8941], ["O", 0.0943, 0.3472, 0.1567], ["O", 0.2462, 0.5953, 0.1288], ["O", 0.2104, 0.4273, 0.4734], ["Ta", 0.9032, 0.2711, 0.528], ["Ti", 0.4176, 0.2929, 0.2775], ["Ti", 0.0839, 0.5301, 0.1339], ["Ti", 0.6632, 0.469, 0.1921], ["O", 0.8082, 0.4181, 0.5417], ["O", 0.0053, 0.2723, 0.3976], ["Ti", 0.7334, 0.8307, 0.58], ["O", 0.4364, 0.2842, 0.453], ["O", 0.567, 0.8363, 0.542], ["Ti", 0.421, 0.2425, 0.0053], ["Ti", 0.3706, 0.298, 0.626], ["Ti", 0.1022, 0.2032, 0.7045], ["O", 0.0052, 0.1348, 0.079], ["O", 0.4119, 0.7311, 0.7547], ["O", 0.4986, 0.374, 0.1245], ["Ti", 0.8598, 0.0821, 0.7981], ["O", 0.5078, 0.0059, 0.7275], ["O", 0.6045, 0.3477, 0.3138], ["O", 0.0555, 0.9916, 0.3543], ["O", 0.7946, 0.6726, 0.5252], ["O", 0.0509, 0.5113, 0.3026], ["Ti", 0.0256, 0.4528, 0.808], ["Ti", 0.223, 0.0325, 0.3373], ["O", 0.2718, 0.965, 0.1996], ["O", 0.1448, 0.3155, 0.8277], ["O", 0.0278, 0.3579, 0.6484], ["O", 0.7809, 0.5369, 0.2982], ["O", 0.0288, 0.5923, 0.5257], ["O", 0.9215, 0.2657, 0.9079], ["Ta", 0.1022, 0.2687, 0.9989], ["O", 0.8246, 0.9881, 0.9353], ["Ti", 0.565, 0.768, 0.2289], ["Ti", 0.942, 0.782, 0.0299], ["O", 0.0485, 0.0771, 0.8136], ["O", 0.0573, 0.4606, 0.9733], ["O", 0.5979, 0.4947, 0.5443], ["O", 0.9572, 0.7543, 0.34], ["O", 0.1362, 0.5705, 0.7513], ["O", 0.4669, 0.0837, 0.9423], ["O", 0.981, 0.6522, 0.112], ["O", 0.9032, 0.8968, 0.1437], ["O", 0.0585, 0.8491, 0.9292], ["Ti", 0.4019, 0.9897, 0.0906], ["Ta", 0.186, 0.5583, 0.5848], ["Ta", 0.7374, 0.5593, 0.6572], ["O", 0.5531, 0.2607, 0.6366], ["O", 0.2456, 0.2054, 0.3163], ["O", 0.323, 0.4225, 0.2653], ["O", 0.2581, 0.9444, 0.7638], ["O", 0.3246, 0.9599, 0.4477], ["O", 0.7559, 0.4294, 0.0648], ["O", 0.566, 0.299, 0.9171], ["Ti", 0.728, 0.8429, 0.8586], ["Ti", 0.9192, 0.608, 0.3903], ["O", 0.3752, 0.2336, 0.773], ["Ti", 0.1493, 0.362, 0.3278], ["O", 0.8634, 0.503, 0.7632], ["Ti", 0.8515, 0.0634, 0.1041], ["O", 0.5275, 0.9007, 0.1425], ["O", 0.4261, 0.1611, 0.1547], ["O", 0.4156, 0.5621, 0.9448], ["O", 0.7131, 0.8144, 0.2953], ["O", 0.5719, 0.8533, 0.9048]]}, "run_times": ["r²SCAN and HSE06 on the channel's crystal in our DFT code (8 atoms): 26 s on 16 vCPUs (Intel Xeon).", "melt and quench of the insulator on the channel with PET-MAD, 10 runs (228 atoms): 620 to 2,081 s each on 16 vCPUs (AMD EPYC, Intel Xeon).", "r²SCAN relaxation of the stack in our DFT code, 10 runs (228 atoms): 152 to 495 s each on 16 vCPUs (AMD EPYC, Intel Xeon).", "melt, quench and vibrations of the glass with PET-MAD, on its energy's gradient, 6 runs (93 atoms): 1,934 to 2,154 s each on 4 vCPUs (Intel Xeon).", "r²SCAN relaxation of the glass in our DFT code, 6 runs (93 atoms): 143 to 444 s each on 16 vCPUs (AMD EPYC, Intel Xeon).", "levels of the glass in our DFT code, once with HSE06 and twice with dielectric-dependent PBE0, 6 runs (93 atoms): 207 to 388 s each on 16 vCPUs (AMD EPYC, Intel Xeon)."]}